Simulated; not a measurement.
{"material": "amorphous Ge₃₈As₁₉Se₄₃", "nominal_atomic_percent": {"As": 19.0, "Ge": 38.0, "Se": 43.0}, "how_its_cells_were_made": "A learned potential (a NEP) cooled 6 melts of about 100 atoms (starting temperature 1200 K) at 0.7 K/ps, under 0.3 GPa, and another, PET-MAD, annealed them. VASP, in r²SCAN+rVV10 without spin, then relaxed each glass's atoms and volume at 0 K. The melts were cooled under a load, which was chosen to bring six trial glasses near their measured densities. So fast a quench leaves more disorder than a real glass has, and the composition may really crystallise or unmix.", "cell": "Number 2 of 6. One cell's values scatter about the glass's.", "atoms_in_the_cell": {"As": 20, "Ge": 39, "Se": 44}, "structure": {"method": "A learned potential's quench, last relaxed in r²SCAN+rVV10 by our DFT code.", "cubic_cell_side_angstrom": 14.001, "positions_angstrom": {"As": [[5.57, 1.26, 5.01], [0.56, 1.9, 1.53], [9.21, 2.56, 9.39], [0.08, 8.83, 4.82], [2.63, 9.16, 1.59], [3.39, 6.83, 1.83], [2.38, 8.57, 5.58], [0.28, 8.9, 2.3], [1.13, 4.94, 4.59], [1.28, 6.0, 0.74], [0.95, 12.71, 9.09], [2.35, 4.24, 8.25], [6.64, 5.21, 13.96], [2.86, 11.14, 8.71], [7.88, 2.1, 4.85], [13.77, 6.36, 7.82], [4.83, 0.53, 2.74], [0.22, 12.17, 6.81], [6.64, 1.04, 1.15], [3.53, 2.48, 9.48]], "Ge": [[0.4, 4.22, 2.33], [6.99, 5.77, 10.14], [6.41, 3.44, 1.64], [8.35, 0.72, 2.89], [13.99, 11.34, 2.57], [6.21, 9.18, 9.88], [1.34, 8.24, 8.98], [10.57, 10.06, 12.67], [12.19, 7.09, 0.77], [3.51, 11.29, 11.09], [2.98, 6.55, 4.27], [9.42, 6.71, 3.33], [10.63, 0.55, 8.81], [2.73, 1.83, 13.99], [8.53, 6.51, 0.92], [3.12, 10.09, 3.78], [5.75, 12.27, 2.85], [2.39, 3.31, 6.0], [11.32, 12.81, 1.85], [7.55, 4.06, 11.93], [11.48, 6.76, 8.46], [6.87, 1.24, 9.56], [13.26, 6.98, 12.02], [13.85, 3.82, 8.27], [13.39, 10.27, 9.87], [8.82, 9.91, 2.29], [12.96, 0.4, 6.3], [3.54, 6.82, 8.64], [9.99, 4.65, 8.15], [11.28, 5.55, 4.6], [9.41, 11.48, 6.47], [3.53, 12.95, 13.84], [8.2, 8.04, 6.95], [13.41, 6.54, 5.39], [10.1, 12.58, 10.26], [2.54, 0.49, 8.3], [0.35, 3.22, 12.23], [4.46, 3.45, 4.7], [7.41, 11.28, 9.28]], "Se": [[12.78, 9.23, 13.44], [10.79, 3.73, 6.09], [7.7, 5.46, 7.75], [4.91, 5.7, 5.41], [5.26, 8.4, 7.84], [7.75, 4.08, 3.52], [12.02, 11.77, 3.89], [10.31, 6.13, 13.44], [7.51, 8.61, 0.63], [12.52, 10.66, 7.63], [1.77, 1.02, 6.03], [7.71, 7.85, 4.54], [1.97, 12.18, 3.57], [5.45, 2.65, 8.03], [10.65, 7.85, 6.55], [11.96, 11.97, 11.58], [5.22, 10.75, 4.6], [11.99, 4.4, 2.59], [12.91, 1.07, 8.82], [12.87, 2.64, 13.98], [4.06, 3.73, 2.35], [8.05, 12.5, 3.67], [10.29, 13.88, 6.55], [9.8, 3.27, 11.59], [8.01, 7.83, 10.71], [5.44, 11.41, 0.71], [4.66, 5.79, 10.55], [4.29, 12.92, 7.91], [1.91, 11.32, 12.81], [9.71, 11.64, 0.54], [4.84, 9.41, 11.75], [2.28, 4.4, 13.19], [13.11, 4.39, 10.58], [7.94, 12.56, 11.27], [1.52, 7.48, 11.23], [9.71, 10.61, 8.88], [11.74, 8.2, 10.37], [1.57, 1.3, 11.79], [10.63, 1.05, 2.26], [4.58, 13.34, 11.57], [7.17, 12.33, 7.19], [10.94, 8.45, 2.58], [13.42, 12.75, 0.72], [6.11, 2.23, 11.71]]}}, "density": {"method": "The volume that VASP's r²SCAN+rVV10 gave after the learned potential's quench.", "known_error": "It was about 4% under the measured density in 32 chalcogenide glasses and films.", "g_per_cm3": 4.72}, "thermal_conductivity": {"method": "Calculated by the harmonic theory of Allen and Feldman, in r²SCAN+rVV10 without spin, by our plane-wave PAW DFT code. That relaxed the cell's atoms again at its volume, to 0.003 eV/Å, and found its force constants by perturbation theory, at 300 eV and Γ. They were interpolated to 4×4×4 wavevectors, with the long-ranged forces of the Born charges. A mode's diffusivity sums its couplings to the others by the heat flux, and we gave that sum's delta function a Gaussian's standard deviation of 0.42 meV, which is four spacings of the lower half of the modes. The modes have Bose–Einstein statistics, and the structure is frozen at every temperature. Anharmonicity, the long free paths of sound waves, any electrons' heat and a film's interfaces are left out.", "known_error": "It usually reads low, and it failed its check on changes. For about 35 chalcogenide glasses and films at room temperature, it gave a median of about 0.75 of the measured value, and 0.6 to 1.15 for eight in ten. Most bulk selenides read about 0.7, as did Ge₂Sb₂Te₅, the best-measured film, while one laboratory's films and two Te-rich glasses mostly read high. It followed the changes among bulk Ge–Ga–Se glasses, but among like tellurides it did worse than assuming none. Other temperatures are unchecked, and many such glasses soften or crystallise below 600 K.", "at_300_k_w_per_m_k": 0.184, "along_x_y_and_z_at_300_k_w_per_m_k": [0.198, 0.197, 0.156], "by_temperature_w_per_m_k": {"100 K": 0.161, "150 K": 0.174, "200 K": 0.179, "250 K": 0.182, "300 K": 0.184, "400 K": 0.185, "500 K": 0.186, "600 K": 0.187}}, "dielectric_response": {"method": "Perturbation theory in r²SCAN+rVV10 by our DFT code, on one shifted k-point, with the ions' part from the harmonic modes at Γ. One soft mode can dominate that part in a cell.", "known_error": "These weren't checked against measurements, and defect levels in a quenched cell's gap can inflate them. In 99 chalcogenide cells the electronic constant was a median 6% above that of a method in VASP, and the static one 9%. In this cell, the program warned that the k-points may be too few for this response.", "electronic_dielectric_constant": 11.4, "static_dielectric_constant": 17.1, "mean_born_charges_e": {"As": -0.16, "Ge": 2.13, "Se": -1.81}}, "run_times": ["r²SCAN+rVV10 relaxation, perturbation theory with a field and Allen–Feldman sums in our DFT code (103 atoms): 980 s on 16 vCPUs (AMD EPYC)."]}